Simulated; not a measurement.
{"formula": "CuGaO2", "space_group": "Pna2_1", "property": "effective masses", "method": {"name": "r²SCAN without spin–orbit coupling or phonons, as the bare bands' conductivity masses, averaged over each edge's carriers at 300 K", "program": "The DFT code and BoltzTraP2 26.3.1"}, "notes": ["A carrier's mass is the harmonic mean over directions.", "The distance to the next band is the least at one k-point, among the states within 0.1 eV of the edge.", "Coordinates of k are in the reciprocal axes of the conventional cell.", "The remaining notes are on the crystal's structure and ground state.", "r²SCAN binds monovalent Cu in oxides too weakly against divalent Cu and the metal, by about 0.1 eV for each Cu atom in our test against measurement. So it makes Cu₂O unstable against CuO and Cu, though the real one is stable.", "r²SCAN puts Cu's and Ag's filled d levels too high, so such a compound's gap is typically 0.8 to 1.5 eV too narrow, and can close."], "caution": "Some of these results are doubtful; see the notes after them.", "values": {"electron_mass_mₑ": 0.76, "electron_masses_by_direction_mₑ": {"along b": 0.44, "along c": 1.2, "along a": 1.2}, "electron_density_of_states_mass_mₑ": 0.88, "effective_density_of_conduction_states_at_300_K_per_cm3": 2.1e+19, "conduction_bottom_at": "Γ", "distance_to_the_next_conduction_band_eV": 3.19, "hole_mass_mₑ": 15, "hole_masses_by_direction_mₑ": {"along c": 11, "along b": 12, "along a": 34}, "hole_density_of_states_mass_mₑ": 19, "effective_density_of_valence_states_at_300_K_per_cm3": 2.2e+21, "valence_top_at": "zone-boundary point k = (0.5, 0.5, 0.5)", "distance_to_the_next_valence_band_eV": 0.0}, "structure": {"cell": {"a": 5.501, "b": 6.617, "c": 5.239}, "sites": [["Cu", "4a", 0.0133, 0.1206, 0], ["Ga", "4a", 0.0801, 0.623, -0.0388], ["O", "4a", 0.0585, 0.6029, 0.6082], ["O", "4a", 0.0998, 0.1545, 0.566]], "relaxed_in": "r²SCAN", "starting_structure": "a calculated one from the Materials Project"}, "ground_state": {"method": "r²SCAN", "program": "dft", "energy_above_hull_meV_per_atom": 174, "magnetic_order": "none"}, "notes_on_the_results": {"notes": ["Two bands meet at the valence top.", "The gap of these bands, 0.55 eV, is well under HSE06's with spin–orbit coupling, 1.54, so their edges may be other states than the real ones, or have other shapes.", "The remaining notes are on the crystal's structure and ground state.", "The crystal lies 174 meV per atom above another structure of this formula, one from the Materials Project in space group R-3m."], "on_the_method": {"known_error": "We have no test on bands as narrow as its holes', whose masses depend strongly on the functional, and whose real carriers often hop as small polarons."}}, "run_times": {"this_property": ["r²SCAN single point with band energies, 6 runs (16 atoms, 120 k-points): from 9 s (bands at 62 k-points) to 81 s (bands at 320 k-points) on 16 vCPUs (AMD EPYC), summing to 4.0 min.", "BoltzTraP2, band interpolation and Boltzmann transport (16 atoms, 9 bands, 513 irreducible k-points): 26 s on 4 vCPUs (AMD EPYC).", "Together these used 66 vCPU-minutes."]}}